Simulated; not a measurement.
{"formula": "ScInS2", "space_group": "R-3m", "property": "point defect", "of": {"defect": "Ni on Sc's site"}, "method": {"name": "HSE06 supercell at one k-point, with the atoms held where r²SCAN left them after a search in PBEsol, and corrected for its size", "program": "VASP 6.6.1, with our DFT code for the band gap and the permittivities, and pydefect 0.10.1 for the correction", "known_error": "Twelve levels of V to Ni in five semiconductors, none an oxide or halide, lay 0.2 eV too near the valence band on average and up to 0.75."}, "notes": ["Charges from +1 to −3 were calculated, in a supercell of 48 atoms whose images lie 10.8 Å apart. There, at one mean-value k-point, away from Γ, VASP relaxed 26 defect structures with PBEsol, and then, with r²SCAN, the best at each charge that the defect held. A relaxation stops, often at its first step in the second functional, once it is predicted to gain under 4 meV more in the first or 8 meV in the second, and that gain is counted. One that runs out of steps may have up to 50 meV left. The size correction (after Kumagai and Oba) uses a static permittivity of 44 to 119 by axis.", "VASP then ran HSE06 on five of the defect's structures and on the perfect cell, with the atoms held. Those are the states that were stable in r²SCAN or might become so, with any other spin that lay lowest in PBEsol but that neither of the two could hold, and the hybrid hasn't tested any other charge. The valence-band top is the perfect cell's highest level, moved by r²SCAN's step from its k-point to the true top, and the gap of 0.8 eV is HSE06's by our DFT code.", "Only the nearest neighbours are listed, so longer bonds may be left out."], "caution": "Some of these results are doubtful; see the notes after them.", "values": {"host_band_gap_eV": 0.83, "stable_charges": [0, -1, -2], "further_charges_may_be_stable": true, "transition_levels": [{"charges": "0/-1", "above_valence_band_eV": null, "below_conduction_band_eV": null}, {"charges": "-1/-2", "above_valence_band_eV": 0.61, "below_conduction_band_eV": 0.22}]}, "structure": {"cell": {"a": 3.753, "c": 22.289}, "sites": [["Sc", "3a", 0, 0, 0], ["In", "3b", 0, 0, 0.5], ["S", "6c", 0, 0, 0.2691]], "relaxed_in": "r²SCAN", "starting_structure": "a calculated one from the Alexandria database"}, "ground_state": {"method": "r²SCAN", "program": "our DFT code", "energy_above_hull_meV_per_atom": 49, "magnetic_order": "none"}, "notes_on_the_results": {"notes": ["As the Fermi level rises through the gap, the defect's charge goes from 0 to −1, then −2. (0/−1) isn't settled: at a charge of 0, a further hole may well be held like the one before it, but this method can't show by how much. (−1/−2) lies 0.61 eV above the valence-band top and 0.22 eV below the conduction-band bottom. It isn't known whether the defect can turn positive.", "Counting from the valence-band top, the study from r²SCAN's energies, in the same gap, has (0/−1) not settled; (−1/−3) at 0.34 eV.", "At a charge of −1, with two unpaired electrons and 84% of the atoms' spin on one Ni, it has 6 S at 2.46 to 2.69 Å, where Sc had 6 S at 2.60 Å. At a charge of −2, with one unpaired electron and 94% of the atoms' spin on one Ni, it has 3 S at 2.23 to 2.27 Å, where Sc had 6 S at 2.60 Å (of which 3 S are now 3.70 to 4.08 Å away), and lies 1.6 Å off the site.", "In HSE06 some of the charge is in a band at a charge of 0, so that state is left out.", "Where Ni has a partly filled d or f shell, its levels are less sure, since its structures and spins come from semilocal functionals, and a hybrid too can misplace such a shell. That near the conduction-band bottom, and at so high a charge, (−1/−2) may not lie in the gap at all, given the error of the correction for the cell's size.", "These further numbers aren't settled. A state at a charge of 0 isn't counted, since some of the charge is in a band. If it is counted, then by HSE06's own states, at 0, −1, −2 and −3, (0/−1) lies 0.77 eV inside the valence band. The energy of so spread a hole depends on the cell. At its one k-point, the perfect crystal's highest filled level lies 0.56 eV below the valence-band top, and the hole gains up to 0.12 eV by exchange with itself.", "The remaining notes are on the crystal's structure and ground state.", "Another structure of this formula, one built by analogy with a form of TlScS₂, in space group P6_3/mmc, lies 7 meV per atom below the crystal.", "At its size, the gap in r²SCAN is typically 20 to 40% too narrow, by our tests, and can be under half the real one."]}, "run_times": {"this_property": ["Our DFT code, r²SCAN single point, 2 runs (4 atoms): 4 s (100 k-points) and 4 s (400 k-points) on 4 vCPUs (Intel Xeon).", "Our DFT code, HSE06 single point with band energies (4 atoms, 196 k-points, bands at 2 k-points): 23 s on 16 vCPUs (Intel Xeon).", "Our DFT code, r²SCAN single point with band energies (4 atoms, 256 k-points, bands at 4 k-points): 4 s on 4 vCPUs (Intel Xeon).", "Our DFT code, r²SCAN DFPT Γ-point phonons, permittivity and Born charges with their ground state (4 atoms, 196 k-points, further k-points of its own for the field's response): 45 s on 4 vCPUs (Intel Xeon).", "Our DFT code, r²SCAN DFPT Γ-point phonons with their ground state (4 atoms, 722 k-points): 26 s on 16 vCPUs (Intel Xeon).", "pydefect, finite-size charge corrections, 35 runs: 1 to 3 s each on 4 vCPUs, summing to 82 s.", "Its runs, timed or not, include those on the perfect crystal, and the semilocal search for the defect's structures."]}}